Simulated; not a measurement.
{"formula": "MgTiNi2Sb2", "space_group": "I-42d", "property": "lattice thermal conductivity", "of": {"temperature_K": 600}, "method": {"name": "the phonons' Boltzmann equation with three-phonon, four-phonon and isotope scattering, and wave-like tunnelling between branches, on forces from r²SCAN", "program": "The DFT code, phono3py 4.13 and FourPhonon 1.3, with our own scripts for the force constants", "known_error": "In our test of r²SCAN near 300 K on 44 crystals that are bonded in three dimensions, it lay typically 13% above single crystals' measured values and 50% above polycrystals', and one in ten was off by a factor of 2."}, "notes": ["The crystal is taken as perfectly ordered, and any mixing of its elements on one kind of site, as in a solid solution, would usually lower the conductivity, and greatly if their masses differ widely.", "The conductivity is a mean over directions, for the perfect lattice as it is at 0 K, whether or not that survives to this temperature.", "The force constants were fitted to the forces in 118 randomly displaced supercells, with Born charges found by perturbation theory with r²SCAN.", "The strongest bonds set the cubic forces' share, which says little of a loosely held atom.", "The carriers' medians are weighted by the heat that each mode carries, and that of the free path needn't be the product of the other two. These medians follow whichever modes still carry the heat, so more scattering can raise them.", "Branches are counted from the lowest at each wavevector.", "The phonons' mesh has 810 wavevectors, and a listed mode's share of the heat is that of all its equivalent wavevectors together. The modes nearest Γ also stand for the longer waves that the mesh misses, so their shares, and those of the lowest frequencies, depend on the mesh.", "Tunnelling between branches is in the conductivity, and is left out of the shares of the heat and of the medians.", "Wavevectors q are in the reciprocal axes of the conventional cell.", "The values leave out spin–orbit coupling."], "caution": "The crystal's structure or ground state is in some doubt; see the notes after the results.", "structure": {"cell": {"a": 5.952, "c": 11.931}, "sites": [["Mg", "4a", 0, 0, 0], ["Ti", "4b", 0, 0, 0.5], ["Ni", "8d", 0.2689, 0.25, 0.125], ["Sb", "8c", 0, 0, 0.2468]], "relaxed_in": "r²SCAN", "starting_structure": "a calculated one from the Open Quantum Materials Database"}, "values": {"conductivity_W_per_m_K": 5.1, "conductivity_by_axis_W_per_m_K": {"a": 5.2, "b": 5.2, "c": 5.0}, "isotopically_pure_conductivity_W_per_m_K": 5.2, "conductivity_in_100_nm_grains_W_per_m_K": 3.7, "conductivity_by_axis_within_one_100_nm_grain_W_per_m_K": {"a": 3.8, "b": 3.8, "c": 3.5}, "frequency_below_which_heat_is_carried_in_100_nm_grains_cm-1": {"50%": 82, "90%": 126}, "percent_of_heat_by_the_lowest_three_branches_in_100_nm_grains": 75, "lattice_thermal_diffusivity_mm2_per_s": 2.2, "isochoric_heat_capacity_MJ_per_m3_K": 2.3, "heat_carriers": {"median_free_path_nm": 28, "median_speed_km_per_s": 3.0, "median_lifetime_ps": 7.7, "percent_of_heat_capacity_that_carries_half_the_heat": 1.1}, "frequency_below_which_heat_is_carried_cm-1": {"50%": 72, "90%": 116}, "percent_of_heat_by_frequency_cm-1": {"0 to 20": 5, "20 to 40": 17, "40 to 60": 19, "60 to 80": 17, "80 to 100": 18, "100 to 120": 15, "120 to 140": 5, "over 140": 4}, "percent_of_heat_by_branch": {"1": 24, "2": 27, "3": 31, "4": 5, "5": 2, "6": 2, "7 to 36": 9}, "modes_that_carry_the_most_heat": [{"branch": 3, "at": "q = (1/9, 0, 0)", "equivalent_wavevectors": 4, "frequency_cm-1": 34, "speed_km_per_s": 5.4, "lifetime_ps": 32, "percent_of_heat": 3.6}, {"branch": 3, "at": "q = (1/9, 0, 1/5)", "equivalent_wavevectors": 8, "frequency_cm-1": 46, "speed_km_per_s": 5.3, "lifetime_ps": 20, "percent_of_heat": 3.6}, {"branch": 2, "at": "q = (1/9, 0, 0)", "equivalent_wavevectors": 4, "frequency_cm-1": 20, "speed_km_per_s": 3.2, "lifetime_ps": 68, "percent_of_heat": 2.7}, {"branch": 1, "at": "q = (1/9, 0, 0)", "equivalent_wavevectors": 4, "frequency_cm-1": 20, "speed_km_per_s": 3.2, "lifetime_ps": 64, "percent_of_heat": 2.5}, {"branch": 3, "at": "q = (1/9, 1/9, 1/5)", "equivalent_wavevectors": 8, "frequency_cm-1": 57, "speed_km_per_s": 5.2, "lifetime_ps": 16, "percent_of_heat": 2.5}, {"branch": 3, "at": "q = (0, 0, 1/5)", "equivalent_wavevectors": 2, "frequency_cm-1": 31, "speed_km_per_s": 5.5, "lifetime_ps": 44, "percent_of_heat": 2.2}, {"branch": 1, "at": "q = (1/9, 0, 1/5)", "equivalent_wavevectors": 8, "frequency_cm-1": 27, "speed_km_per_s": 3.2, "lifetime_ps": 31, "percent_of_heat": 2.0}, {"branch": 2, "at": "q = (1/9, 0, 1/5)", "equivalent_wavevectors": 8, "frequency_cm-1": 27, "speed_km_per_s": 3.2, "lifetime_ps": 30, "percent_of_heat": 1.9}], "heat_capacity_weighted_anharmonic_linewidth_percent_of_frequency": 1.3, "cubic_forces_at_classical_thermal_displacements_percent_of_harmonic": 21, "four_phonon_percent_of_heat_carrying_phonons_scattering": 6, "tunnelling_percent_of_conductivity": 6}, "ground_state": {"method": "r²SCAN", "program": "dft", "energy_above_hull_meV_per_atom": 0, "magnetic_order": "none"}, "notes_on_the_results": {"notes": ["The conductivity would be 6% higher without four-phonon scattering, and unchanged in the relaxation-time approximation.", "Our own correction for the longest sound waves, which phono3py's mesh samples poorly, gives 11% of the conductivity.", "The grains' walls are taken to scatter every phonon. The conductivity in grains includes 0.29 W/(m K) of tunnelling, which was calculated again with the walls' scattering added to the modes' widths. The values by axis within one grain include tunnelling.", "Tunnelling isn't calculated again for the mean values without four-phonon scattering and with one isotope of each element, but is held at 0.29 W/(m K).", "By the fitted force constants, the lowest optical mode at Γ is 117 cm⁻¹, moving the atoms mostly perpendicular to c, with 84% of its kinetic energy on Sb; and the lowest mode of the waves that double the cell, at the zone-boundary point q = (0, 0, 1), is 79 cm⁻¹, moving the atoms mostly perpendicular to c, with 63% of its kinetic energy on Sb and 23% on Ni. A mode can be low because its atoms are heavy, so these shares needn't show which atom is held most loosely.", "A separate calculation of its harmonic spectrum, by frozen waves, found no imaginary mode at its own wavevectors.", "The remaining notes are on the crystal's structure and ground state.", "Without spin–orbit coupling, a narrow gap in r²SCAN of a compound of Sb, Te, Hg or Tl can be too wide as well as too narrow."]}, "run_times": {"this_property": ["Drawing of randomly displaced supercells: 2 s on 4 vCPUs (AMD EPYC).", "r²SCAN single point, 122 runs: from 19 s (36 atoms, 40 k-points) to 89 s (60 atoms, 24 k-points) on 16 vCPUs, summing to 89 min.", "r²SCAN DFPT permittivity and Born charges with their ground state (12 atoms, 200 k-points, further k-points of its own for the field's response): 40 s on 16 vCPUs (AMD EPYC).", "phono3py and FourPhonon, phonon Boltzmann transport with three-phonon scattering and randomly sampled four-phonon processes, after a fit of force constants to given forces (12 atoms, 810 three-phonon q-points): 3.8 min on 16 vCPUs (AMD EPYC).", "Together these used 25 vCPU-hours."]}}